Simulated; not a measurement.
{"formula": "Co7Ge3", "space_group": "C2/m", "property": "electric field gradients and quadrupole couplings", "method": {"name": "r²SCAN", "program": "dft", "known_error": "In our tests on 74 crystals, none a known magnet or with a U, 83 quadrupole couplings lay typically 10% from the measured ones, but small ones can be far off, and in four salts with nearly degenerate d orbitals Fe's Mössbauer splittings were mostly 1.6 to 3 times too large."}, "notes": ["The gradients are for atoms at rest. Vzz is the tensor's principal value of largest size. A coupling is the size of eQVzz/h, for the isotope's tabulated quadrupole moment Q (Stone, IAEA, INDC(NDS)-0833, 2021). A site's number counts its element's sites in the structure's order.", "The gradients are those of the magnetic state, whose order, uneven filling of the orbitals or slight distortion can give a site a gradient or an asymmetry that the structure's symmetry forbids. Where it makes a site's atoms differ, the largest is given. An NQR line leaves out the hyperfine field of that order, which would split it.", "The remaining notes are on the crystal's structure and ground state.", "r²SCAN puts the magnetic metals Cr, Fe and Co too low in energy beside many of their compounds, so one that has been made can seem unstable, most of all where that element is among its competing phases.", "r²SCAN can give a metal moments that are too large, or that the real one lacks, and can choose the wrong order."], "caution": "Some of these results are doubtful; see the notes after them.", "values": {"sites": {"Co1": {"Vzz_1e21_V_per_m2": 2.29, "asymmetry": 0.76, "Vzz_axis": "at 54° to its shortest bond (to Ge)", "isotope": "59Co", "quadrupole_coupling_size_MHz": 23.2, "highest_NQR_line_MHz": 4.67}, "Co2": {"Vzz_1e21_V_per_m2": 1.21, "asymmetry": 0.66, "Vzz_axis": "at 61° to its shortest bond (to Ge)", "isotope": "59Co", "quadrupole_coupling_size_MHz": 12.3, "highest_NQR_line_MHz": 2.51}, "Co3": {"Vzz_1e21_V_per_m2": 10.8, "asymmetry": 0.06, "Vzz_axis": "at 54° to its shortest bond (to Co)", "isotope": "59Co", "quadrupole_coupling_size_MHz": 110, "highest_NQR_line_MHz": 23.5}, "Co4": {"Vzz_1e21_V_per_m2": 2.01, "asymmetry": 0.67, "Vzz_axis": "at 50° to its shortest bond (to Co)", "isotope": "59Co", "quadrupole_coupling_size_MHz": 20.4, "highest_NQR_line_MHz": 4.17}, "Ge1": {"Vzz_1e21_V_per_m2": 4.8, "asymmetry": 0.38, "isotope": "73Ge", "quadrupole_coupling_size_MHz": 22.8, "highest_NQR_line_MHz": 3.75}, "Ge2": {"Vzz_1e21_V_per_m2": 2.89, "asymmetry": 0.34, "isotope": "73Ge", "quadrupole_coupling_size_MHz": 13.7, "highest_NQR_line_MHz": 2.26}}}, "structure": {"cell": {"a": 12.252, "b": 3.97, "c": 4.954, "beta": 107.05}, "sites": [["Co", "2a", 0, 0, 0], ["Co", "4i", 0.1991, 0, 0.7832], ["Co", "4i", 0.4014, 0, 0.1047], ["Co", "4i", 0.3972, 0, 0.6022], ["Ge", "2c", 0, 0, 0.5], ["Ge", "4i", 0.1994, 0, 0.268]], "relaxed_in": "r²SCAN", "starting_structure": "a calculated one from the Alexandria database"}, "ground_state": {"method": "r²SCAN", "program": "dft", "energy_above_hull_meV_per_atom": 75, "magnetic_order": "ferromagnetic"}, "notes_on_the_results": {"notes": ["By Löwdin's projections, Co1's d orbitals hold 7.88 electrons, and dxy + dx²−y² − (dxz + dyz)/2 − dz² is +0.07, with z along the axis of Vzz; Co3's d orbitals hold 7.72 electrons, and dxy + dx²−y² − (dxz + dyz)/2 − dz² is +0.41, with z along the axis of Vzz; Co4's d orbitals hold 7.92 electrons, and dxy + dx²−y² − (dxz + dyz)/2 − dz² is +0.06, with z along the axis of Vzz. These counts move charge from anions to cations, so they compare only between sites with like neighbours, and to about 0.03 electron. A positive imbalance makes Vzz more positive, but uneven p orbitals, which aren't counted, often outweigh it.", "At Ge1 and Ge2, a coarser mesh of k-points may change the gradient by up to a quarter, or by 0.04 × 10²¹ V/m² where it is small.", "The remaining notes are on the crystal's structure and ground state.", "The crystal's relaxation moved far from the starting structure."]}, "run_times": {"this_property": ["r²SCAN single point with electric field gradients, 2 runs (10 atoms, spin-polarised): 2.6 min (1,911 k-points) and 5.6 min (3,840 k-points) on 16 vCPUs (AMD EPYC).", "r²SCAN single point (10 atoms, 800 k-points, spin-polarised): 84 s on 16 vCPUs (AMD EPYC).", "Together these used 2.6 vCPU-hours."]}}